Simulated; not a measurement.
{"formula": "MoNi5Pt6", "space_group": "Immm", "property": "orbital make-up of the electronic states", "method": {"name": "r²SCAN, with Löwdin's projections of the states", "program": "our DFT code", "known_error": "In our tests on 61 crystals, our DFT code and VASP agreed within 0.05 eV on a centre and 1 point on a share nine times in ten, but another choice of orbitals often changes a share by 10 to 60% of itself, and typically moves a centre by 0.1 eV, or by 0.3 for an early metal's d and 0.7 for a metal's p."}, "notes": ["Our DFT code projects the states on free atoms' orbitals, made orthogonal by Löwdin's method, and our own script averages over energy, so counts and shares are approximate.", "A shell's centre is the mean energy of the middle 80% of its filled states, over all its element's atoms, and its marks are the means around their 10% and 90% points. Its count includes its share of the bonds, so a formally empty shell has one too.", "Energies are from the Fermi level, and states are counted down to −12 eV, or −17 for Mo 4d. A shell may have gaps between its marks, so its centre is a mean and needn't be a level. Weight in a distant band can pull a mark far out, and the centre too.", "Densities of states are of both spins, and are converged to about 5%, except beside narrow peaks and in dips. Those at the Fermi level are averaged over about 0.1 eV, so beside a steep edge they take in its tail.", "The rest of the states lies in shells that aren't named, such as most elements' outer s, or in no orbital, as between the atoms. Most metals' empty p shells aren't projected on, so their neighbours' counts and shares take in part of that weight.", "These states are calculated without spin–orbit coupling, which would split Pt 5d.", "The remaining notes are on the crystal's structure and ground state.", "r²SCAN can give a metal moments that are too large, or that the real one lacks, and can choose the wrong order."], "structure": {"cell": {"a": 3.824, "b": 7.294, "c": 11.552}, "sites": [["Mo", "2a", 0, 0, 0], ["Ni", "2d", 0.5, 0, 0.5], ["Ni", "4i", 0, 0, 0.3314], ["Ni", "4j", 0.5, 0, 0.1587], ["Pt", "4h", 0, 0.2436, 0.5], ["Pt", "8l", 0, 0.2531, 0.1681]], "relaxed_in": "r²SCAN", "starting_structure": "a calculated one from the Alexandria database"}, "values": {"filled_shells": {"Mo 4d": {"electrons_per_atom": 5.1, "centre_eV": -3.7, "lower_mark_eV": -6.5, "upper_mark_eV": -0.8}, "Ni 3d": {"electrons_per_atom": 8.8, "centre_eV": -1.93, "lower_mark_eV": -4.3, "upper_mark_eV": -0.6}, "Pt 5d": {"electrons_per_atom": 8.9, "centre_eV": -3.98, "lower_mark_eV": -6.2, "upper_mark_eV": -1.2}}, "states_at_the_fermi_level_per_eV_per_atom": 0.7, "mean_states_per_eV_per_atom_in_ranges_from_the_fermi_level": {"−1.5 to 0 eV": 1.46, "−0.3 to 0 eV": 0.73, "0 to 0.3 eV": 0.79, "0 to 1.5 eV": 0.74}, "shares_at_the_fermi_level_percent": {"Ni 3d": 52, "Pt 5d": 33, "Mo 4d": 6, "the rest": 10}, "states_at_the_fermi_level_per_eV_per_atom_of_its_element": {"Mo 4d": 0.52, "Ni 3d": 0.87, "Pt 5d": 0.46}}, "ground_state": {"method": "r²SCAN", "program": "our DFT code", "energy_above_hull_meV_per_atom": 6, "magnetic_order": "ferrimagnetic"}, "notes_on_the_results": {"notes": ["Within 1.5 eV of the Fermi level the density of states, per eV and atom and averaged over about 0.1 eV, is highest (1.80) at −0.65 eV. Within 1.5 eV of the Fermi level it is lowest (0.43) at the upper end of that range."]}, "run_times": {"this_property": ["Our DFT code, r²SCAN single point with density of states (12 atoms, 11×11×11 k-mesh, 19×19×19 k-mesh for the density of states, spin-polarised): 7.0 min on 16 vCPUs (AMD EPYC)."]}}